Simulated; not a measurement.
{"formula": "Mn2NiPd5", "space_group": "I4/mmm", "property": "magnetocrystalline anisotropy and orbital moments", "method": {"name": "r²SCAN with spin–orbit coupling, in the projected form, by second variation, summed by tetrahedra, without the spins' canting", "program": "dft", "known_error": "On 20 ferromagnetic metals in our tests, given their measured structures and orders, it had the measured easy direction for 16 and the anisotropy constant within a factor of two for 10, but another order can reverse its sign. r²SCAN has no unique form for spins that can tilt. On 60 random magnets with small cells, in the DFT code but with smearing, older PAW data and coarser k-meshes, the spin–orbit part in its multicollinear form, which we trust less, differed from the projected form's by a median of 21%, and had the other sign for 6."}, "notes": ["Spin–orbit coupling is added to the collinear state by second variation. In r²SCAN the spin moments within atomic spheres are Mn 4.08, Ni 0.91, Pd1 0.18, Pd2 0.25 μB. The magnetic atoms are taken to be those of Mn and Ni.", "The anisotropy field is 2K/M, the magnetic hardness is √(K/μ₀M²), and the bound on the energy product is for a coercivity as large as that field.", "The anisotropy is for 0 K, and includes the dipolar energy. We haven't tested the orbital moments against measurements.", "An element's sites are numbered as they come in the structure.", "The remaining notes are on the crystal's structure and ground state.", "r²SCAN can give a metal moments that are too large, or that the real one lacks, and can choose the wrong order."], "structure": {"cell": {"a": 5.499, "c": 7.561}, "sites": [["Mn", "4c", 0, 0.5, 0], ["Ni", "2a", 0, 0, 0], ["Pd", "2b", 0, 0, 0.5], ["Pd", "8f", 0.25, 0.25, 0.25]], "relaxed_in": "r²SCAN", "starting_structure": "a calculated one from the Alexandria database"}, "values": {"anisotropy_constant_MJ_per_m3": 0.29, "anisotropy_energy_meV_per_magnetic_atom": 0.068, "easy_axis": "c", "direction_is_clear_of_the_k_point_error": true, "anisotropy_field_T": 0.7, "magnetic_hardness_parameter": 0.58, "bound_on_the_energy_product_kJ_per_m3": 213, "spin_magnetisation_T": 1.03, "orbital_moments_μB": {"spins along c": {"Mn": 0.012, "Ni": 0.065, "Pd1": 0.013, "Pd2": 0.024}, "spins along a": {"Mn": 0.011, "Ni": 0.077, "Pd1": 0.014, "Pd2": 0.021}}}, "ground_state": {"method": "r²SCAN", "program": "dft", "energy_above_hull_meV_per_atom": 43, "magnetic_order": "ferromagnetic"}, "notes_on_the_results": {"notes": ["The easy axis is c. Spins at right angles to it, along a, cost 0.068 meV per magnetic atom more, so K = 0.286 MJ/m³, to within about 0.049 from the k-points and how they are summed.", "In meV per magnetic atom, the energy along a less that along c is made of +0.066 from spin–orbit coupling in second variation with smearing, +0.008 from removing the smearing and −0.005 from the dipolar fields between the atoms (without a sample's shape). Half the change in each element's spin–orbit energy is Mn −0.025, Ni +0.084, Pd −0.002. That splits what two elements cause together equally between them, and would add up to the first part if second order were exact.", "Orbital moments are means over a site's atoms, projected on orthogonalised (Löwdin) atomic orbitals, in second variation, and positive where parallel to the atom's spin.", "The dipolar part is summed over the spin density of the run without spin–orbit coupling. It leaves out each atom's field on itself, taking an atom to be all the points that lie nearest to it.", "In its projected form, r²SCAN sees the spin density only along the direction that is being tested, so a tilt of the spins away from that direction has no exchange field. Symmetry lets the spins cant when they lie along some of these directions. The projected form leaves out the energy of that canting, which can exceed the whole anisotropy, and reverse its sign.", "The finest k-mesh has 2,744 points. The directions' energies are summed on it by tetrahedra, which have no smearing but converge more slowly with the k-mesh. The density, the spin and orbital moments and the elements' shares have a Gaussian smearing of 0.1 eV. The PAW data and the cutoff, of 528 eV, are the defaults of the DFT code."]}, "run_times": {"this_property": ["r²SCAN single point (8 atoms, 7×7×7 k-mesh, spin-polarised): 25 s on 4 vCPUs (Intel Xeon).", "NumPy and SciPy, dipolar sum over the spin density: 5 s on 4 vCPUs (Intel Xeon).", "r²SCAN single point with force-theorem magnetic anisotropy, continued from the converged state (8 atoms, 7×7×7 k-mesh, 14×14×14 k-mesh for the non-self-consistent bands, spin-polarised): 3.8 min on 4 vCPUs (Intel Xeon).", "Together these used 17 vCPU-minutes."]}}